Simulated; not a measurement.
{"formula": "AgAuF4", "space_group": "C2/c", "property": "band gap under pressure", "method": {"name": "r²SCAN+rVV10, from cells of slightly less and more volume with the shape and atoms relaxed, at 0 K", "program": "dft", "known_error": "In our tests of r²SCAN on nine mostly stiff crystals without moments, the gap's dE/d ln V was on average 1.0 eV from the measured one and its dE/dP 7 meV per GPa, though a soft crystal's error per GPa can be many times that."}, "notes": ["Its molecules, chains or layers are only weakly bound to one another, so the modulus, and any slope per GPa, is rough.", "The slopes leave out spin–orbit coupling, which can change them.", "The remaining notes are on the crystal's structure and ground state.", "r²SCAN+rVV10 puts Cu's and Ag's filled d levels too high, so such a compound's gap is typically 1 to 2 eV too narrow, and can close."], "values": {"gap_slope_with_pressure_meV_per_GPa": -47.6, "gap_slope_with_log_volume_eV": 1.85, "least_direct_gap_slope_with_log_volume_eV": 1.77, "hydrostatic_bulk_modulus_GPa": 38.9}, "structure": {"cell": {"a": 9.419, "b": 4.086, "c": 8.497, "beta": 96.52}, "sites": [["Ag", "4e", 0, 0.2358, 0.25], ["Au", "4c", 0.25, 0.25, 0], ["F", "8f", 0.0511, 0.2679, 0.9119], ["F", "8f", 0.2369, 0.3905, 0.6462]], "relaxed_in": "r²SCAN+rVV10", "starting_structure": "a calculated one from the Open Quantum Materials Database"}, "ground_state": {"method": "r²SCAN+rVV10", "program": "dft", "energy_above_hull_meV_per_atom": 42, "band_gap_eV": 1.61, "band_gap_with_spin_orbit_eV": 1.64, "magnetic_order": "none"}, "notes_on_the_results": {"notes": ["With 2% less and more volume (steps of 0.02 in ln V), and the shape and atoms relaxed, the pressure changes by +0.85 and −0.71 GPa, which is a bulk modulus of 38.9 GPa. Each 1% of volume changes a by 0.46%, b by 0.26% and c by 0.37%, and the angles too.", "The r²SCAN+rVV10 gap changes by −38 meV when squeezed and by +36 meV when stretched, so dE/d ln V is 1.85 eV and dE/dP is −47.6 meV per GPa.", "The least direct gap changes by −36 meV when squeezed and by +35 meV when stretched, so its dE/d ln V is 1.77 eV and its dE/dP is −45.6 meV per GPa.", "The remaining notes are on the crystal's structure and ground state.", "The crystal lies 42 meV per atom above another structure of this formula, a measured one (COD 4331391) in space group I4/mcm."]}, "run_times": {"this_property": ["r²SCAN+rVV10 relaxation in a fixed cell, 9 runs (12 atoms, 240 k-points): from 8 s to 26 s (both of those: 4 steps) on 16 vCPUs, summing to 2.2 min.", "r²SCAN+rVV10 single point with band energies, 2 runs (12 atoms, 72 k-points): 14 s (bands at 44 k-points) and 15 s (bands at 53 k-points) on 4 vCPUs (Intel Xeon).", "r²SCAN+rVV10 single point with band energies (12 atoms, 72 k-points, bands at 53 k-points): 9 s on 16 vCPUs (Intel Xeon).", "Together these used 40 vCPU-minutes."]}}